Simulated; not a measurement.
{"formula": "V5Mo4Rh", "space_group": "P4/mmm", "property": "relaxed structure and formation energy", "method": {"name": "r²SCAN", "program": "dft", "known_error": "On alloys and other crystals with few anions or none in our tests, it missed measured formation enthalpies by 0.05 eV per atom and volumes by 1.5% on average. Its competing phases and elements may have used any of our builds. Put on one zero, their energies agreed within 0.13 meV per atom in nine of ten, but about one magnetic run in fifty ended in another state."}, "notes": ["A learned potential took the relaxation's first steps, and DFT finished it. No distortion of lower symmetry was looked for, except any that an order of spins or orbitals brings, so the crystal may be unstable against one.", "The hull is built from a list of measured and predicted phases of these elements, in the same method. Most of those were relaxed by a learned potential and then loosely by DFT, which in a few left the potential's cell as it was.", "In our tests the cohesive energies of 22 transition metals missed by 0.4 eV per atom on average, and a compound carries its elements' errors in proportion.", "The states at the Fermi level are averaged over about 0.1 eV.", "A label such as V1 counts that element's sites, in the structure's order.", "The formation energy is relative to bcc V, bcc Mo and fcc Rh.", "Our list of phases has no other structure of this formula, so none was compared."], "structure": {"cell": {"a": 3.051, "c": 15.228}, "sites": [["V", "1a", 0, 0, 0], ["V", "2g", 0, 0, 0.2017], ["V", "2g", 0, 0, 0.3979], ["Mo", "2h", 0.5, 0.5, 0.1003], ["Mo", "2h", 0.5, 0.5, 0.3026], ["Rh", "1d", 0.5, 0.5, 0.5]], "relaxed_in": "r²SCAN", "before_relaxation": {"source": "a calculated one from the Alexandria database", "space_group": "P4/mmm", "cell": {"a": 3.07, "c": 15.31}, "sites": [["V", "1a", 0, 0, 0], ["V", "2g", 0, 0, 0.2015], ["V", "2g", 0, 0, 0.3974], ["Mo", "2h", 0.5, 0.5, 0.1002], ["Mo", "2h", 0.5, 0.5, 0.3023], ["Rh", "1d", 0.5, 0.5, 0.5]]}}, "values": {"formation_energy_eV_per_atom": -0.184, "energy_above_hull_meV_per_atom": 40, "cohesive_energy_eV_per_atom": 5.32, "band_gap_eV": 0.0, "states_at_fermi_level_per_eV_per_atom": 0.68, "unenhanced_sommerfeld_coefficient_mJ_per_K2_per_mol_of_atoms": 1.61, "density_g_per_cm3": 8.69, "volume_Å3_per_atom": 14.18, "magnetic_order": "none", "dimensions_of_bonding": 3, "is_polar": false, "nearest_neighbours_Å": {"V–Mo": 2.6, "V–Rh": 2.66}, "neighbours": {"V1": "8 Mo at 2.64 Å and 6 V (4 at 3.05 and 2 at 3.07 Å)", "V2": "8 Mo at 2.65 Å and 6 V (1 at 2.99, 4 at 3.05 and 1 at 3.07 Å)", "V3": "4 Mo at 2.60 Å, 4 Rh at 2.66 Å and 6 V (1 at 2.99, 4 at 3.05 and 1 at 3.11 Å)", "Mo1": "8 V (4 at 2.64 and 4 at 2.65 Å) and 6 Mo (4 at 3.05, 1 at 3.06 and 1 at 3.08 Å)", "Mo2": "8 V (4 at 2.60 and 4 at 2.65 Å), 1 Rh at 3.01 Å and 5 Mo (4 at 3.05 and 1 at 3.08 Å)", "Rh": "8 V at 2.66 Å, 2 Mo at 3.01 Å and 4 Rh at 3.05 Å"}, "lowest_mixture_of_other_formulas": [{"formula": "V6Mo5Rh", "space_group": "Immm", "share_of_atoms": 0.96, "formation_energy_eV_per_atom": -0.216, "structure_is_from": "Alexandria"}, {"formula": "VRh", "space_group": "Cmmm", "share_of_atoms": 0.04, "formation_energy_eV_per_atom": -0.442, "structure_is_from": "the Materials Project"}], "energy_above_that_mixture_meV_per_atom": 40}, "notes_on_the_results": {"notes": ["No lower state came from starting with parallel or opposed spins."]}, "run_times": {"relaxation_and_ground_state": ["The learned potential PET-OMat, first guess at the structure, which DFT may not use (10 atoms): 9 s on 4 vCPUs (AMD EPYC).", "r²SCAN single point, 11 runs (10 atoms): from 10 s (256 k-points, light settings) to 28 s (256 k-points, spin-polarised, light settings) on 4 vCPUs (AMD EPYC), summing to 3.8 min.", "r²SCAN single point, 6 runs (20 atoms, 128 k-points, spin-polarised, light settings): 11 to 17 s each on 16 vCPUs (AMD EPYC), summing to 88 s.", "r²SCAN relaxation (10 atoms, 288 k-points, 5 steps): 22 s on 4 vCPUs (AMD EPYC).", "r²SCAN relaxation (10 atoms, 676 k-points, 3 steps): 10 s on 16 vCPUs (AMD EPYC).", "r²SCAN single point with band energies (10 atoms, 324 k-points, bands at 162 k-points): 8 s on 16 vCPUs (AMD EPYC).", "Together these used 45 vCPU-minutes."]}}